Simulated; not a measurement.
{"formula": "Ca8Zn2Al", "space_group": "Immm", "property": "optical response and colour of a metal", "method": {"name": "r²SCAN", "program": "dft", "known_error": "In our tests on 21 metals, its reflectance near 633 nm missed the measured one by 4 percentage points in the median, but by 19 to 28 in copper, TiN and AuAl₂, and in an earlier test by 38 in VN."}, "notes": ["The spectrum is that of independent particles, without local fields or spin–orbit coupling. The free electrons' damping isn't calculated, but taken as 0.1 eV. The transitions between bands are smeared by 0.1 eV, and their lifetimes, which would smooth peaks and dips, are left out.", "A reflectance is a flat surface's at normal incidence, and the colour is that of its mirror reflection in daylight. They and ε are means over polarisations. The film is free-standing and has that mean ε, and the sunlight is AM1.5G. The sphere is far smaller than the wavelength, and a value for a range is a mean over photon energy.", "The lowest plasmon is taken as the first energy at which ε₁ rises through zero with an ε₂ under 2, or under 5 if that zero is sharp. The strongest peak of energy loss can lie far higher. Over 8 eV ε₁ often grazes zero, so the plasmon can be many eV wide, and another zero could have counted. Its energy hasn't been tested against measurement."], "values": {"unscreened_plasma_energy_of_free_electrons_eV": 2.86, "least_unscreened_plasma_energy_over_polarisations_eV": 1.76, "polarisation_of_plasmon_and_onset": "along c", "lowest_plasmon_eV": 10.16, "interband_onset_eV": null, "reflectance_percent": {"450 nm": 54, "550 nm": 56, "633 nm": 67, "650 nm": 68}, "permittivity_at_633_nm": {"ε1": -8.7, "ε2": 8.4}, "interband_ε2": {"0.5 eV": 56, "0.75 eV": 48, "1 eV": 34, "1.25 eV": 26, "1.5 eV": 18, "2 eV": 7.7, "3 eV": 4.2, "5 eV": 3.3}, "plasmonic_quality_−ε1/ε2_at_633_nm": 1.0, "colour_CIELAB": {"L*": 81, "a*": 5, "b*": 5, "C*": 7}, "sunlight_absorbed_by_an_opaque_piece_percent": 37, "daylight_through_a_10_nm_film_percent": 47, "width_of_hyperbolic_range_eV": 0.0, "absorption_of_a_small_sphere_in_water_um2_per_um3": {"400 to 700 nm": 40, "700 to 1350 nm": 6.2}, "mean_interband_ε2_from_800_to_2500_nm": 36}, "structure": {"cell": {"a": 5.124, "b": 8.663, "c": 15.651}, "sites": [["Ca", "4g", 0, 0.3089, 0], ["Ca", "4i", 0, 0, 0.1378], ["Ca", "8l", 0, 0.2193, 0.3373], ["Zn", "4j", 0.5, 0, 0.3135], ["Al", "2b", 0, 0.5, 0.5]], "relaxed_in": "r²SCAN", "starting_structure": "a calculated one from the Alexandria database"}, "ground_state": {"method": "r²SCAN", "program": "dft", "energy_above_hull_meV_per_atom": 91, "magnetic_order": "none"}, "notes_on_the_results": {"notes": ["The free electrons' plasma energy is 2.86 eV (3.0 along a, 1.8 along b and 3.5 along c). The plasmon is given for light polarised along c, where the crystal conducts best. With the transitions between bands, the lowest plasmon lies at 10.16 eV, where that polarisation's ε₁ rises through zero and ε₂, with the free electrons' part, is 0.28.", "For light polarised along c, the ε₂ of the transitions between bands is already over 1 at 0.3 eV, the lowest energy that is looked at, so no onset is given. A clear window, in which it stays under 1 just above the plasmon, is looked for only where the plasmon lies under 5 eV.", "At 633 nm, by axis, ε is −8.2 + 7.5i along a, −11 + 8.6i along b and −6.8 + 9.0i along c. Depending on the polarisation, it reflects 67% along a, 72% along b and 61% along c, a contrast of 11 points.", "The absorption of a small sphere of it in water has no strong, clear peak between 0.5 and 5 eV, but rises to 117 μm² per μm³ by 5 eV. The sphere's plasmon needs ε₁ near −3.5 and a small ε₂.", "From 0.3 eV, the lowest energy that is looked at, to 0.85 eV, ε₁ is negative for one polarisation and positive for another, and that is the widest of several such stretches. But to count as hyperbolic it has to be larger in size than ε₂ in both, and no such range is 0.05 eV wide. Within that stretch it comes nearest at 0.38 eV, where ε is −19 + 73i along a, 37 + 49i along b and −53 + 70i along c."]}, "run_times": {"this_property": ["r²SCAN single point with independent-particle optics (11 atoms, 192 k-points, 96-point k-mesh for the optics, 189 bands, k·p interpolation between the k-points): 3.3 min on 4 vCPUs (Intel Xeon)."]}}